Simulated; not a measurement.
{"formula": "CaRuO3", "space_group": "Pnma", "property": "dilute substitutional solute", "of": {"solute": "As"}, "method": {"name": "r²SCAN supercell, relaxed in a fixed cell and corrected for its strain", "program": "dft", "known_error": "In pure non-magnetic metals, plain r²SCAN missed 22 measured heats of solution by 0.13 eV on average and up to 0.5, 32 changes of volume by 0.6 Å³ and up to 3.8, with transition metals' the worst, and 18 bindings with a vacancy by 0.07 eV and up to 0.2, and all three heats at saturation were 0.3 to 0.7 eV too high; no compound was checked; no magnet was checked in this functional."}, "notes": ["One atom of As took the place of one of Ru or Ca or O in a ferromagnetic supercell of 80 atoms that repeats every 10.7 Å, and the atoms were relaxed in the fixed cell. Each of four unlike sites was calculated.", "An element's sites are numbered in the order in which the structure lists them.", "The remaining notes are on the crystal's structure and ground state.", "Without a U, r²SCAN can turn an insulating oxide or halide with moments into a metal.", "r²SCAN can give a metal moments that are too large, or that the real one lacks, and can choose the wrong order."], "caution": "The crystal's structure or ground state is in some doubt; see the notes after the results.", "values": {"replaces": "Ru", "heat_of_solution_from_its_element_eV": -1.54, "chemical_potential_of_the_replaced_atom_for_that_heat_from_its_element_eV": -1.4, "heat_of_solution_at_saturation_eV": 1.41, "change_of_volume_Å3_per_solute_atom": -3.5}, "structure": {"cell": {"a": 5.548, "b": 7.655, "c": 5.337}, "sites": [["Ca", "4c", 0.0599, 0.25, 0.4836], ["Ru", "4a", 0, 0, 0], ["O", "4c", 0.4734, 0.25, 0.5963], ["O", "8d", 0.2023, 0.5481, 0.6975]], "relaxed_in": "r²SCAN", "starting_structure": "a measured one from the Crystallography Open Database"}, "ground_state": {"method": "r²SCAN", "program": "dft", "energy_above_hull_meV_per_atom": 0, "magnetic_order": "ferromagnetic"}, "notes_on_the_results": {"notes": ["Its heat of solution on Ru is −1.54 eV, counted from black As (space group Cmce, not its usual form), so dissolving it gives off heat. That is for the growth of the host that favours the solute most, with a chemical potential, counted from the element at 0 K, of −1.40 eV for Ru, in equilibrium with O₂ gas at 1000 K and 1 bar and solid Ca₄Ru₂O₉ (structure by analogy). The heat would be 0.34 eV on Ca, 4.02 eV on O2 and 4.09 eV on O1, in the growth that favours each. So those differences needn't be site preferences. The As prefers the site of Ru to that of Ca by 1.91 eV where the host is grown poorest in Ru, the site of Ru to that of Ca by 1.87 eV where it is poorest in Ca, and the site of Ru to that of Ca by 1.71 eV where it is poorest in O. At saturation the heat on Ru is 1.41 eV, with chemical potentials, counted from the elements at 0 K, of −1.55 eV for As and 0.00 eV for Ru, in equilibrium with elemental Ru, solid RuO₂ from the Materials Project and solid Ca₃(AsO₄)₂ from the Materials Project. The higher the heat at saturation, the less dissolves.", "With the As on Ru, relaxing moves the nearest atoms: 6 O by 0.12 Å inwards. The As stays on the site, and as nearest neighbours has 6 O at 1.87 Å. By the cell's stress and the host's bulk modulus, each atom of As would shrink the crystal by 3.5 Å³, or 30% of a mean atom's volume. The As has next to no moment. It changes the crystal's net moment by −3.00 μB.", "On Ca the As would change the volume by −0.9 Å³, and has 8 O at 1.88 to 2.88 Å. On O2 it would change the volume by +14.7 Å³, and has 2 Ru at 2.14 Å and 1 Ca at 2.68 Å. On O1 it would change the volume by +15.0 Å³, and has 2 Ru at 2.15 Å, 3 O at 2.44 to 2.82 Å and 2 Ca at 2.69 to 2.90 Å.", "No site between the atoms was calculated. Each cell was relaxed again after the As had been pushed 0.3 Å off its place, so that no symmetry could hold it. That gained no more than 0.02 eV. A lower form may still have been missed. Zero-point motion and the entropy of vibrations are left out.", "The remaining notes are on the crystal's structure and ground state.", "The ground state leaves out spin–orbit coupling, which is strong on Ru, and can change or remove the moments, and with them the order and any gap."]}, "run_times": {"this_property": ["Choice of a supercell: 2 s on 16 vCPUs (Intel Xeon).", "r²SCAN single point, 7 runs (spin-polarised): from 32 s (20 atoms, 768 k-points) to 13 min (80 atoms, 192 k-points) on 16 vCPUs (AMD EPYC), summing to 37 min.", "r²SCAN relaxation in a fixed cell, 12 runs (80 atoms, 16 k-points, spin-polarised): from 54 s (4 steps) to 2.9 min (9 steps) on 16 vCPUs, summing to 23 min.", "Together these used 16 vCPU-hours.", "Its runs, timed or not, include those on the perfect crystal, but not any shared ones behind its elements' energies and its competing phases."]}}